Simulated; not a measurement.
{"formula": "CsHgF3", "space_group": "Pm-3m", "property": "relaxed structure and formation energy", "method": {"name": "r²SCAN", "program": "our DFT code", "known_error": "On oxides and halides in our tests, it missed measured formation enthalpies by 0.07 eV per atom and volumes by 1% on average. Its competing phases and elements may have used any of our builds. Put on one zero, their energies agreed within 0.13 meV per atom in nine of ten, but about one magnetic run in fifty ended in another state."}, "notes": ["The values with spin–orbit coupling rest on a further run, with no atom moved. All the others leave it out. In our tests on six compounds, our DFT code and VASP differed by 0.01 eV per atom on average in the coupling's effect on the formation energy.", "The hull is built from a list of measured and predicted phases of these elements, in the same method. Most of those were relaxed by a learned potential and then loosely by DFT, which in a few left the potential's cell as it was.", "The formation energy is relative to bcc Cs, solid Hg and F₂ molecules.", "Our list of phases has no other structure of this formula, so none was compared.", "The gap of a halide in r²SCAN is typically 25 to 35% too narrow, by our tests.", "With spin–orbit coupling a gap in r²SCAN is usually too narrow, so it needn't be nearer the real one than the gap without."], "values": {"formation_energy_eV_per_atom": -2.203, "energy_above_hull_meV_per_atom": 0, "cohesive_energy_eV_per_atom": 2.96, "band_gap_eV": 1.23, "gap_is_direct": false, "least_direct_gap_eV": 3.44, "density_g_per_cm3": 6.72, "volume_Å3_per_atom": 19.29, "magnetic_order": "none", "formation_energy_with_spin_orbit_eV_per_atom": -2.191, "band_gap_with_spin_orbit_eV": 1.11, "least_direct_gap_with_spin_orbit_eV": 3.39, "dimensions_of_bonding": 3, "is_polar": false, "nearest_neighbours_Å": {"Hg–F": 2.29, "Cs–F": 3.24}, "neighbours": {"Cs": "12 F at 3.24 Å [CsF₁₂ cuboctahedron]", "Hg": "6 F at 2.29 Å [HgF₆ octahedron]", "F": "2 Hg at 2.29 Å (180° apart) and 4 Cs at 3.24 Å"}, "shortest_distances_of_other_pairs_Å": {"Cs–Hg": 3.97}, "lowest_mixture_of_other_formulas": [{"formula": "Cs4Hg3F10", "space_group": "I4/mmm", "share_of_atoms": 0.85, "formation_energy_eV_per_atom": -2.289, "structure_is_by_analogy": true}, {"formula": "HgF2", "space_group": "Fm-3m", "share_of_atoms": 0.15, "formation_energy_eV_per_atom": -1.614, "structure_is_from": "the Materials Project"}], "energy_above_that_mixture_meV_per_atom": -15}, "measured": ["Measured at an unlisted temperature: a = 4.570 Å (Hoppe and Homann, Zeitschrift für anorganische und allgemeine Chemie 369, 212, 1969; COD 1527533). The relaxed volume is 1.1% larger.", "Measured: volume 19.09 Å³/atom (diffraction)."], "structure": {"cell": {"a": 4.586}, "sites": [["Cs", "1a", 0, 0, 0], ["Hg", "1b", 0.5, 0.5, 0.5], ["F", "3c", 0, 0.5, 0.5]], "relaxed_in": "r²SCAN", "before_relaxation": {"source": "a calculated one from the Alexandria database", "space_group": "R-3c", "cell": {"a": 6.616, "c": 16.108}, "sites": [["Cs", "6a", 0, 0, 0.25], ["Hg", "6b", 0, 0, 0], ["F", "18e", 0.477, 0, 0.25]]}}, "notes_on_the_results": {"notes": ["DFT reaches this structure both by itself and after a learned potential has taken the relaxation's first steps. No distortion of lower symmetry was looked for, except any that an order of spins or orbitals brings, so the crystal may be unstable against one.", "The crystal's relaxation began in space group R-3c with 10 atoms in the primitive cell, and ended within 0.03 Å of the higher symmetry of space group Pm-3m.", "Through its 6 F, Hg shares corners with 6 Hg (Hg–F–Hg 180°). That count leaves out Cs.", "The relaxed crystal is itself among the listed phases, one from the Materials Project, and the Materials Project or the COD lists a sample in its space group.", "No moments survive from a start with parallel spins.", "The band gap is indirect, from R to Γ. The least direct gap lies at Γ."]}, "run_times": {"relaxation_and_ground_state": ["The learned potential PET-MAD, first guess at the structure, which DFT may not use (10 atoms): 15 s on 4 vCPUs (AMD EPYC).", "Our DFT code, r²SCAN single point, 6 runs: from 4 s (5 atoms, 54 k-points) to 10 s (10 atoms, 4×4×4 k-mesh, spin-polarised) on 4 vCPUs (Intel Xeon), summing to 41 s.", "Our DFT code, r²SCAN relaxation, 3 runs: from 4 s (5 atoms, 5×5×5 k-mesh, 2 steps) to 14 s (10 atoms, 4×4×4 k-mesh, 6 steps) on 4 vCPUs (Intel Xeon), summing to 24 s.", "Our DFT code, r²SCAN single point with band energies, 3 runs (5 atoms, 5×5×5 k-mesh): from 5 s (bands at 18 k-points) to 6 s (bands at 52 k-points) on 4 vCPUs (Intel Xeon), summing to 16 s.", "Our DFT code, r²SCAN+SOC single point with band energies (5 atoms, 54 k-points, bands at 8 k-points): 6 s on 4 vCPUs (Intel Xeon).", "Our DFT code, r²SCAN+SOC single point with band energies (5 atoms, 54 k-points, with a search for the band edges over many further k-points): 5 s on 16 vCPUs (Intel Xeon).", "Together these used 8.1 vCPU-minutes."]}}